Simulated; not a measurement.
{"formula": "Ba8InGa2", "space_group": "Imm2", "property": "plasma frequency and Fermi velocity", "method": {"name": "r²SCAN", "program": "The DFT code and BoltzTraP2 26.3.1", "known_error": "In our tests on 28 metals, its plasma frequencies missed the measured ones by 13% in the median and were mostly too high, most of all in the magnets Fe and FeSn, at 1.7 and 2.6 times the measured."}, "notes": ["BoltzTraP2 interpolated the bands from 221 irreducible k-points. The sums over the Fermi surface are at 300 K, without spin–orbit coupling. The plasma frequency is Drude's, unscreened. All electrons are taken to have one mean free path λ, which isn't calculated. Correlations that make electrons heavier are left out.", "These are the figures of the magnetic order that is given, and can change much with that order."], "caution": "The crystal's structure or ground state is in some doubt; see the notes after the results.", "values": {"plasma_frequency_eV": 1.21, "rms_fermi_velocity_1e5_m_per_s": 1.97, "resistivity_times_mean_free_path_1e-16_ohm_m2": 71.1, "lowest_plasma_frequency_eV": 1.07, "highest_plasma_frequency_eV": 1.35, "resistivity_times_mean_free_path_along_best_axis_1e-16_ohm_m2": 60.9, "resistivity_times_mean_free_path_along_worst_axis_1e-16_ohm_m2": 94.6, "spin_polarisation_of_current_percent": 71}, "structure": {"cell": {"a": 5.98, "b": 19.861, "c": 8.218}, "sites": [["Ba", "2a", 0, 0, 0], ["Ba", "2b", 0, 0.5, 0.2023], ["Ba", "4d", 0, 0.1587, 0.6357], ["Ba", "4d", 0, 0.211, 0.0969], ["Ba", "4d", 0, 0.3985, 0.7775], ["In", "2a", 0, 0, 0.4192], ["Ga", "4d", 0, 0.3443, 0.3819]], "relaxed_in": "r²SCAN", "starting_structure": "a calculated one from the Alexandria database"}, "ground_state": {"method": "r²SCAN", "program": "dft", "energy_above_hull_meV_per_atom": 11, "magnetic_order": "ferromagnetic", "kind_of_order_is_decided_in_this_method": false}, "notes_on_the_results": {"notes": ["The plasma frequency is 1.35 eV along a, 1.21 along c and 1.07 along b, with a root mean square of 1.21.", "The resistivity times λ is 60.9 × 10⁻¹⁶ Ω m² along a, 65.8 along c and 94.6 along b, with a harmonic mean of 71.1.", "The mean plasma frequency is 1.12 eV for the majority spin and 0.47 eV for the minority spin, which add in squares. In these sums the two spins have 0.55 and 0.09 states per eV and atom, with root-mean-square velocities of 1.98 and 1.97 × 10⁵ m/s. With one relaxation time, the current's spin polarisation is 71%, in favour of the majority spin.", "The remaining notes are on the crystal's structure and ground state.", "DFT often gives a metal weak moments that the real one lacks, so this one's may not be real."]}, "run_times": {"this_property": ["r²SCAN single point with band energies, 5 runs (11 atoms, 200 k-points, spin-polarised): from 37 s (bands at 40 k-points) to 4.0 min (bands at 320 k-points) on 16 vCPUs, summing to 10 min.", "BoltzTraP2, band interpolation and Boltzmann transport, 3 runs (11 atoms): from 3 s (15 bands, 40 irreducible k-points) to 4 s (14 bands, 93 irreducible k-points) on 4 vCPUs (AMD EPYC), summing to 10 s.", "Together these used 2.7 vCPU-hours."]}}